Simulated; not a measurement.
{"formula": "CoCr2O4", "space_group": "Fd-3m", "property": "relaxed structure and ground state", "method": {"name": "r²SCAN", "program": "dft", "in_general": "The crystal is relaxed with density functional theory in a plane-wave PAW code, using r²SCAN, a meta-GGA functional, with spin. DFT starts from a learned potential's guess (PET-MAD or PET-OMat) where that lies near the starting structure, and from the starting structure too where the guess goes far. A few collinear magnetic orders are tried wherever a moment survives, and the relaxation keeps the starting symmetry unless such an order lowers it. All this is at 0 K, for perfectly ordered crystals, without zero-point energy, spin–orbit coupling, a Hubbard U or long-range dispersion forces."}, "structure": {"origin_choice": 2, "cell": {"a": 8.315}, "sites": [["Co", "8a", 0.125, 0.125, 0.125], ["Cr", "16d", 0.5, 0.5, 0.5], ["O", "32e", 0.2614, 0.2614, 0.2614]], "relaxed_in": "r²SCAN", "starting_structure": "a measured one from the Crystallography Open Database", "before_relaxation": {"space_group": "Fd-3m", "origin_choice": 2, "cell": {"a": 8.335}, "sites": [["Co", "8a", 0.125, 0.125, 0.125], ["Cr", "16d", 0.5, 0.5, 0.5], ["O", "32e", 0.261, 0.261, 0.261]]}}, "values": {"volume_Å3_per_atom": 10.26, "density_g_per_cm3": 5.24, "formation_energy_eV_per_atom": -2.127, "cohesive_energy_eV_per_atom": 5.42, "band_gap_eV": 1.67, "least_direct_gap_eV": 1.68, "magnetic_order": "ferrimagnetic", "net_spin_moment_μB_per_formula_unit": 3.0, "largest_atomic_spin_moment_μB": 2.42}, "measured": ["Measured at an unlisted temperature: a = 8.335 Å (Polyhedron, 1986; COD 9013147). The relaxed volume is 0.7% smaller. In the measured cell, the relaxed fractional coordinates put every atom within 0.01 Å of its measured place."], "notes_on_the_results": {"notes": ["Relaxed CoCr₂O₄: space group Fd-3m, 14 atoms in the primitive cell, 10.26 Å³ per atom, 5.24 g/cm³", "Neighbours: Co has 4 O at 1.96 Å [CoO₄ tetrahedron]. Cr has 6 O at 1.99 Å [CrO₆ octahedron, angles 84 to 96°]. O has 1 Co at 1.96 Å and 3 Cr at 1.99 Å. The shortest Cr–Cr distance is 2.94 Å, Co–Cr 3.45 Å and Co–Co 3.60 Å.", "Formation energy: −2.127 eV per atom, from ferromagnetic fcc Co (space group Fm-3m, lower in r²SCAN than its usual form), antiferromagnetic bcc Cr (space group Im-3m) and O₂ molecules.", "Cohesive energy: 5.42 eV per atom, from free atoms. The elements' own are Co 4.73, Cr 3.49, O 2.84. The calculated values leave out spin–orbit coupling, which lowers the cohesive energy of this crystal by 0.01 eV per atom, to 5.41. That estimate has only the changes in the elements' own cohesive energies.", "Magnetism: ferrimagnetic, with a net moment of 3.00 μB per formula unit (μ₀M = 0.487 T). Spins are parallel out to 2.94 Å, and opposed in all of the Co–Cr pairs at 3.45 Å and in none of the Co–Co pairs at 3.60 Å. The moments within atomic spheres, whose radii are about 0.4 of each atom's shortest bond and so grow with it, are Co −2.39, Cr 2.42, O −0.03 μB.", "This is the lowest state found from 11 collinear starts. On the structure relaxed from parallel spins, rougher runs with fewer k-points give the states these energies in meV per Co or Cr atom, by the share of pairs that are opposed: this order (none of Cr–Cr at 2.95 Å, all of Co–Cr at 3.46 Å and none of Co–Co at 3.61 Å), −81; half of Cr–Cr at 2.95 Å, 3/4 of Co–Cr at 3.46 Å and none of Co–Co at 3.61 Å, −76; 2/3 of Cr–Cr at 2.95 Å, half of Co–Cr at 3.46 Å and half of Co–Co at 3.61 Å, −63; parallel, 0. With each relaxed and with the full k-points, this state lies 83 meV per Co or Cr atom below parallel spins. The list leaves out further states, from −63 up.", "Band gap (r²SCAN): 1.67 eV, indirect, from a point near k = (0.81, 0.33, 0.05) to a point near k = (0.9, 0, 0). At their nearest, the two edges' k-points lie 0.26 Å⁻¹ apart. Both edges belong to the majority spin. The least direct gap within one spin is 1.68 eV, at a point near k = (0.9, 0, 0). Here k is in the reciprocal axes of the conventional cell."]}, "run_times": {"this_calculation": ["r²SCAN single point, 13 runs: from 9 s (14 atoms, 4×4×4 k-mesh, light settings) to 39 s (14 atoms, 4×4×4 k-mesh, spin-polarised, light settings) on 4 vCPUs, summing to 3.9 min.", "r²SCAN single point (28 atoms, 32 k-points, spin-polarised, light settings): 17 s on 16 vCPUs (Intel Xeon).", "r²SCAN relaxation, 3 runs (14 atoms, 4×4×4 k-mesh, spin-polarised): from 45 s (5 steps) to 68 s (4 steps) on 4 vCPUs, summing to 2.6 min.", "r²SCAN single point with band energies (14 atoms, 7×7×7 k-mesh, bands at 34 k-points, spin-polarised): 7 s on 16 vCPUs (AMD EPYC).", "r²SCAN single point with band energies, 2 runs (14 atoms, 7×7×7 k-mesh, spin-polarised): 26 s (bands at 20 k-points) and 33 s (bands at 6 k-points) on 4 vCPUs (AMD EPYC).", "Together these used 36 vCPU-minutes."]}}